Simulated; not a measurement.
{"formula": "FeSbO2Br", "space_group": "P2_1", "property": "Bader charges", "method": {"name": "r²SCAN+U+rVV10 (U = 2.5 eV on Fe), with Bader's analysis of the density", "program": "our DFT code", "known_error": "In our tests on over 100 crystals, our DFT code's and VASP's mean charges of an element differed by 0.01 e in the median, and by about 0.3 e at most, in perchlorates, where our DFT code's match a calculation with all the electrons."}, "notes": ["A Bader charge is not an oxidation state: in a salt it's usually smaller, and in an alloy it also counts how the atoms share the space.", "Our own script averages the atoms' charges, and gives any maximum of the density on a bond between two like atoms of a non-metal or metalloid to those atoms.", "The values leave out spin–orbit coupling.", "The remaining notes are on the crystal's structure and ground state.", "In our tests on oxides, the gap in r²SCAN with a U missed measured ones by 0.5 eV on average, and was about as often too wide as too narrow.", "r²SCAN+U+rVV10 can choose the wrong magnetic order, or give one to a crystal that really has none.", "With a U, an order of the d orbitals can distort a crystal far more than it really does."], "structure": {"cell": {"a": 6.112, "b": 3.835, "c": 7.529, "beta": 103.96}, "sites": [["Fe", "2a", 0.1582, 0, 0.4225], ["Sb", "2a", 0.1745, 0.9942, 0.8998], ["O", "2a", 0.0202, 0.4911, 0.3604], ["O", "2a", 0.0196, 0.4938, 0.8974], ["Br", "2a", 0.4622, 0.4882, 0.6834]], "relaxed_in": "r²SCAN+U+rVV10 (U = 2.5 eV on Fe)", "starting_structure": "a calculated one from the Alexandria database"}, "values": {"mean_charges_e": {"Fe": 1.42, "Sb": 1.92, "O": -1.33, "Br": -0.68}, "mean_basin_volumes_Å3": {"Fe": 11.0, "Sb": 19.1, "O": 12.8, "Br": 29.9}}, "ground_state": {"method": "r²SCAN+U+rVV10", "program": "our DFT code", "energy_above_hull_meV_per_atom": 50, "magnetic_order": "antiferromagnetic"}, "notes_on_the_results": {"notes": ["The remaining notes are on the crystal's structure and ground state.", "The crystal's structure is within 0.1 Å of space group P2_1/m.", "The crystal's relaxation began in space group P2_1/m with 10 atoms in the primitive cell, and didn't keep that symmetry."]}, "run_times": {"this_property": ["Our DFT code, r²SCAN+U+rVV10 single point with Bader charges (20 atoms, 120 k-points, spin-polarised): 2.2 min on 16 vCPUs (Intel Xeon)."]}}